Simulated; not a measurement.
{"formula": "Cd3ZnSe4", "space_group": "P-43m", "property": "band gap", "method": {"name": "HSE06, without phonons or spin–orbit coupling, but for the values that name the coupling", "program": "dft", "known_error": "In our tests on 150 semiconductors to which it gave 1 to 4 eV, HSE06 missed the measured gap by 0.3 eV on average, and was up to about 1 eV too narrow in ionic ones."}, "notes": ["The change that spin–orbit coupling makes to the gap is from HSE06 made self-consistent with it.", "In our tests on 16 gaps under 4 eV, HSE06 with the coupling was 0.2 eV narrower than measured on average, and it can be 1 eV narrower in an ionic crystal."], "structure": {"cell": {"a": 5.984}, "sites": [["Cd", "3c", 0, 0.5, 0.5], ["Zn", "1a", 0, 0, 0], ["Se", "4e", 0.2375, 0.2375, 0.2375]], "relaxed_in": "r²SCAN+rVV10", "starting_structure": "a calculated one from the Materials Project"}, "values": {"band_gap_eV": 1.7, "gap_type": "direct", "valence_top_at": "Γ", "conduction_bottom_at": "Γ", "least_direct_gap_eV": 1.7, "band_gap_with_spin_orbit_eV": 1.56, "least_direct_gap_with_spin_orbit_eV": 1.56}, "ground_state": {"method": "r²SCAN+rVV10", "program": "dft", "energy_above_hull_meV_per_atom": 9, "band_gap_eV": 1.17, "magnetic_order": "none"}, "run_times": {"this_property": ["HSE06 single point (8 atoms, 5×5×5 k-mesh): 18 s on 16 vCPUs (AMD EPYC).", "r²SCAN+SOC single point with band energies (8 atoms, 32 k-points, with a search for the band edges): 39 s on 16 vCPUs (AMD EPYC).", "HSE06+SOC single point (8 atoms, 5×5×5 k-mesh): 2.8 min on 16 vCPUs (AMD EPYC).", "r²SCAN single point, 2 runs (8 atoms): 3 s (54 k-points) and 17 s (256 k-points) on 4 vCPUs.", "r²SCAN single point with band energies, 2 runs (8 atoms, 54 k-points): 5 s (bands at 2 k-points) and 10 s (bands at 19 k-points) on 4 vCPUs (AMD EPYC).", "Together these used 62 vCPU-minutes."]}}